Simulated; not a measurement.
{"material": "amorphous SiO₂/largely crystalline HfO₂ with an oxide layer of Tl, at 10.9×10¹⁴ cations/cm²", "family": "thinner and thicker dipole layers between amorphous silica and largely crystalline hafnia", "design": {"dopant": "Tl", "codopant": null, "share": 50, "cations": 12}, "added_cations_1e14_per_cm2": {"Tl": 10.88}, "method": "Learned potentials made this structure. NEP89 quenched the two films, and PET-MAD relaxed them, and then, with every mass set to 25 u, melted the middle of the stack at 5000 K, held it at 3200 K for 4.5 ps, cooled it to 1400 K in 9 ps and then to 100 K, and relaxed it. r²SCAN at 500 eV (PAW, Γ point, dipole correction) then relaxed it for up to 12 steps, towards 0.12 eV/Å. Atoms tagged 0 stayed where the potentials put them, and those tagged 2 moved as one body. The undoped stacks' and crystalline oxides' values were calculated beforehand in the DFT code, with the same PAW files. A threshold shift is the vacuum step of a blank, which is the same stack with a layer of HfO₂, less this stack's. The blank's layer has as many cations as this one. What HSE06 adds to the blank is taken from a blank with eight. No cell was tested for whether bonds still join the silica to the hafnia.", "check_against_measurements": "At this dose the method failed its check. With La, Al and Y, mean shifts from the blank were 0.37 V off, where predicting no shift gives 0.29, though the three came out in the measured order. From the stack with no layer, which wasn't the check's zero, they were 0.20 V off. The measured values were interpolated or scaled from other doses, and the other elements and quantities are unchecked at this one. No measured shift was compared for Tl.", "limits": "There is no silicon channel, gate metal or fixed charge, and the layer was put at the interface by hand. The potentials have no explicit long-range electrostatics. PET-MAD's energies favour large dipoles more than r²SCAN's do, so it probably exaggerates differences between layers. The slab's free faces can set its gap. The melt's height is fixed by an assumed volume for each oxide, which the added thickness mostly repeats.", "note": "This is one small glass. Its step scatters from glass to glass by 0.6 to 1.2 V, depending on the layer, so only the mean of many is a prediction. A state's shares are as the DFT code divides it among the atoms, and another division would give other shares.", "zero_of_the_shifts": "The blank only adds HfO₂ to HfO₂, which should shift nothing, yet its vacuum step lies 0.41 ± 0.05 V from that of the stack with no layer, for an unknown cause. So the zero of these shifts is unsure by about that much, and those from the blank were mostly more negative than the measured ones.", "threshold_shift_of_all_cells_V": {"mean": -1.462, "standard_error": 0.076, "cells": 119, "mean_from_the_stack_with_no_layer": -1.042}, "r2SCAN": {"vacuum_step_hafnia_less_silica_eV": -0.317, "slab_gap_eV": 2.452, "highest_filled_state_shares": {"O": 0.56, "Si": 0.0, "Hf": 0.07, "Tl": 0.38}, "lowest_empty_state_shares": {"O": 0.27, "Si": 0.01, "Hf": 0.02, "Tl": 0.7}, "threshold_shift_V": -1.614, "largest_force_left_eV_per_angstrom": 0.179, "dopants": {"Tl": {"effective_coordination_number": 2.78, "oxygen_bond_angstrom": 2.53, "share_of_its_oxygens_on_Si": 0.26, "share_of_its_oxygens_on_Hf": 0.74}}, "Si_O_Si_bridges": 44, "oxygens_on_one_Si": 8, "O_O_bonds": 0}, "structure_from_the_learned_potentials": {"cell_angstrom": [10.5, 10.5, 30.0], "elements": "O O O Si O Si O Si O O O Si Si O Si O Si O O Si O O O Si Si O O O Si Si O Si O Si O Si O Si O Si O O Si O Si O O O O Si O O O O O O O O O O Si O Si O Si O O O O O Si O O O O O Hf O Hf Hf Hf Hf O O O O Hf O O Hf O O Hf O O Hf O O Hf O O O Hf O O O O Hf O Hf Hf O O O Hf O Hf O Hf O Hf O O Hf O O O O O O O O O O Hf Hf O Hf O Hf O O Hf O Tl O Tl Tl Tl Tl Tl Tl Tl O O O O Tl Tl Tl O Tl", "tags": "000101100101110000010110110111000110101010011011010010101100001101010001111121112211212122222212221121112121221222111212111222212112112122122112111111111111111111", "positions_angstrom": [[5.747, 2.725, 7.457], [1.735, 3.892, 5.488], [0.318, 4.396, 7.635], [6.568, 2.774, 8.859], [6.294, 5.914, 7.317], [6.492, 6.18, 12.659], [1.345, 6.367, 9.086], [0.259, 4.372, 6.007], [9.318, 0.576, 5.226], [7.33, 1.289, 15.817], [5.131, 6.697, 5.221], [9.652, 8.747, 11.028], [0.404, 5.028, 9.131], [0.184, 2.185, 12.009], [8.843, 1.992, 5.887], [10.344, 5.91, 5.604], [7.461, 5.685, 8.419], [9.013, 8.357, 5.866], [1.593, 8.544, 7.59], [6.785, 8.018, 10.364], [6.5, 4.325, 5.266], [5.621, 8.868, 9.627], [9.803, 10.108, 11.923], [5.953, 2.95, 5.868], [1.535, 7.982, 9.1], [2.434, 3.669, 12.329], [3.918, 0.04, 8.453], [9.56, 5.478, 9.993], [9.404, 5.785, 11.615], [4.234, 8.949, 8.808], [9.634, 3.344, 5.397], [9.035, 6.769, 6.068], [1.346, 0.962, 8.259], [0.981, 3.604, 11.718], [5.847, 2.935, 10.359], [6.416, 5.857, 5.688], [0.372, 8.687, 9.959], [2.049, 9.017, 6.108], [5.652, 0.659, 11.809], [10.226, 0.905, 8.29], [6.981, 6.558, 9.676], [4.352, 7.884, 7.56], [3.193, 3.701, 6.216], [9.746, 7.365, 11.894], [1.093, 1.677, 17.569], [0.735, 9.336, 5.25], [2.999, 8.368, 9.731], [7.933, 5.492, 12.201], [9.304, 1.963, 7.456], [6.624, 1.492, 10.909], [8.743, 6.346, 7.641], [9.842, 10.011, 7.563], [10.495, 4.808, 12.327], [4.4, 3.028, 5.303], [8.198, 8.816, 10.297], [3.531, 5.275, 6.697], [7.106, 1.286, 9.297], [5.21, 5.315, 12.158], [7.236, 1.981, 5.552], [2.794, 10.474, 6.215], [9.833, 9.723, 5.963], [7.792, 6.409, 5.113], [9.591, 1.155, 11.391], [8.083, 1.693, 11.692], [3.943, 6.858, 6.323], [9.823, 1.058, 9.812], [7.516, 4.09, 8.736], [0.9, 0.617, 18.812], [2.828, 7.73, 5.51], [3.059, 2.506, 7.338], [2.815, 0.906, 7.568], [6.41, 7.668, 11.896], [6.303, 6.407, 14.228], [2.141, 0.173, 20.98], [0.507, 5.344, 19.453], [5.44, 9.566, 17.328], [0.493, 5.604, 24.457], [2.505, 1.617, 16.802], [2.234, 9.366, 19.407], [0.33, 1.404, 20.815], [2.244, 8.268, 23.352], [7.492, 5.605, 24.457], [8.171, 5.339, 19.534], [9.222, 7.638, 21.116], [7.493, 6.857, 22.873], [2.398, 9.136, 17.243], [9.242, 8.268, 23.355], [5.697, 8.043, 21.232], [7.49, 4.133, 23.069], [5.739, 3.017, 23.359], [0.491, 9.383, 23.069], [9.241, 4.457, 24.884], [7.494, 0.352, 24.463], [7.49, 1.606, 22.881], [7.287, 8.031, 19.268], [0.492, 0.351, 24.463], [5.747, 9.705, 24.884], [2.242, 4.455, 24.886], [4.021, 6.687, 20.712], [0.481, 8.223, 19.236], [7.495, 9.386, 23.066], [2.333, 5.528, 21.202], [8.495, 0.884, 17.281], [5.636, 5.486, 20.666], [5.737, 1.649, 24.835], [3.969, 2.969, 19.529], [2.24, 6.897, 24.824], [9.496, 4.276, 18.544], [5.742, 6.9, 24.827], [3.991, 5.604, 24.455], [3.758, 10.478, 16.707], [3.989, 4.131, 23.067], [9.24, 9.703, 24.887], [9.244, 1.647, 24.835], [5.716, 9.516, 19.369], [9.502, 2.854, 21.153], [7.274, 6.638, 20.752], [2.24, 1.645, 24.837], [0.64, 6.82, 20.773], [5.74, 4.459, 24.881], [3.769, 1.344, 20.679], [5.472, 0.348, 20.843], [9.29, 9.485, 17.437], [2.24, 3.014, 23.362], [0.492, 6.856, 22.871], [3.992, 6.857, 22.871], [2.245, 9.702, 24.882], [9.417, 4.922, 16.724], [9.244, 6.898, 24.829], [8.538, 2.55, 18.384], [2.236, 8.06, 21.152], [0.492, 1.604, 22.88], [2.07, 2.759, 21.203], [3.5, 5.613, 18.912], [9.24, 3.016, 23.36], [2.319, 4.188, 19.693], [3.989, 1.606, 22.879], [5.745, 8.268, 23.352], [0.963, 3.13, 18.392], [3.994, 0.352, 24.462], [3.997, 9.384, 23.068], [7.512, 0.086, 18.969], [9.032, 9.122, 19.425], [0.492, 4.131, 23.069], [0.381, 8.092, 16.336], [4.001, 8.191, 19.302], [7.548, 6.847, 16.403], [3.738, 6.68, 13.675], [6.528, 9.869, 14.398], [4.566, 3.101, 13.296], [7.797, 3.382, 14.872], [3.987, 4.852, 10.105], [5.629, 4.236, 18.357], [10.337, 1.58, 16.549], [1.056, 3.881, 10.082], [3.779, 0.23, 18.932], [4.109, 10.322, 14.797], [0.762, 4.094, 15.387], [3.327, 10.479, 12.557], [4.042, 7.107, 17.035], [9.572, 10.42, 20.793], [7.167, 2.344, 20.453]]}, "structure_after_r2SCAN": {"cell_angstrom": [10.5, 10.5, 30.0], "elements": "O O O Si O Si O Si O O O Si Si O Si O Si O O Si O O O Si Si O O O Si Si O Si O Si O Si O Si O Si O O Si O Si O O O O Si O O O O O O O O O O Si O Si O Si O O O O O Si O O O O O Hf O Hf Hf Hf Hf O O O O Hf O O Hf O O Hf O O Hf O O Hf O O O Hf O O O O Hf O Hf Hf O O O Hf O Hf O Hf O Hf O O Hf O O O O O O O O O O Hf Hf O Hf O Hf O O Hf O Tl O Tl Tl Tl Tl Tl Tl Tl O O O O Tl Tl Tl O Tl", "tags": "000101100101110000010110110111000110101010011011010010101100001101010001111121112211212122222212221121112121221222111212111222212112112122122112111111111111111111", "positions_angstrom": [[5.747, 2.725, 7.457], [1.735, 3.892, 5.488], [0.318, 4.396, 7.635], [6.578, 2.769, 8.852], [6.294, 5.914, 7.317], [6.538, 6.189, 12.73], [1.364, 6.37, 9.073], [0.259, 4.372, 6.007], [9.318, 0.576, 5.226], [7.74, 1.302, 15.496], [5.131, 6.697, 5.221], [9.675, 8.751, 11.036], [0.43, 5.029, 9.134], [0.216, 2.197, 12.004], [8.843, 1.992, 5.887], [10.344, 5.91, 5.604], [7.461, 5.685, 8.419], [9.013, 8.357, 5.866], [1.593, 8.544, 7.59], [6.774, 8.01, 10.363], [6.5, 4.325, 5.266], [5.64, 8.863, 9.588], [9.85, 10.114, 11.926], [5.953, 2.95, 5.868], [1.542, 7.984, 9.101], [2.492, 3.633, 12.29], [3.918, 0.04, 8.453], [9.59, 5.489, 9.995], [9.462, 5.803, 11.618], [4.237, 8.948, 8.805], [9.634, 3.344, 5.397], [9.035, 6.769, 6.068], [1.346, 0.962, 8.259], [1.025, 3.604, 11.708], [5.861, 2.868, 10.351], [6.416, 5.857, 5.688], [0.357, 8.695, 9.924], [2.049, 9.017, 6.108], [5.795, 0.476, 11.679], [10.226, 0.905, 8.29], [7.004, 6.562, 9.668], [4.352, 7.884, 7.56], [3.193, 3.701, 6.216], [9.832, 7.378, 11.899], [1.551, 1.719, 17.14], [0.735, 9.336, 5.25], [2.999, 8.388, 9.735], [7.992, 5.558, 12.206], [9.304, 1.963, 7.456], [6.697, 1.456, 10.86], [8.743, 6.346, 7.641], [9.842, 10.011, 7.563], [10.554, 4.817, 12.32], [4.4, 3.028, 5.303], [8.192, 8.806, 10.364], [3.531, 5.275, 6.697], [7.177, 1.296, 9.244], [5.346, 5.168, 12.378], [7.236, 1.981, 5.552], [2.794, 10.474, 6.215], [9.833, 9.723, 5.963], [7.792, 6.409, 5.113], [9.636, 1.161, 11.394], [8.127, 1.702, 11.669], [3.943, 6.858, 6.323], [9.851, 1.05, 9.814], [7.516, 4.09, 8.736], [1.384, 0.696, 18.422], [2.828, 7.73, 5.51], [3.059, 2.506, 7.338], [2.815, 0.906, 7.568], [6.306, 7.613, 11.852], [6.496, 6.634, 14.255], [2.599, 0.196, 20.599], [0.95, 5.36, 19.072], [5.864, 9.525, 16.913], [0.942, 5.642, 24.056], [2.966, 1.624, 16.369], [2.67, 9.392, 19.03], [0.786, 1.429, 20.422], [2.693, 8.306, 22.952], [7.941, 5.643, 24.056], [8.616, 5.323, 19.212], [9.665, 7.674, 20.716], [7.942, 6.895, 22.473], [2.798, 9.168, 16.878], [9.691, 8.306, 22.955], [6.137, 8.07, 20.82], [7.939, 4.171, 22.669], [6.188, 3.055, 22.959], [0.94, 9.421, 22.669], [9.69, 4.495, 24.484], [7.942, 0.39, 24.062], [7.939, 1.644, 22.481], [7.734, 8.016, 18.863], [0.941, 0.389, 24.063], [6.196, 9.743, 24.484], [2.691, 4.493, 24.486], [4.46, 6.712, 20.318], [0.928, 8.238, 18.839], [7.944, 9.424, 22.665], [2.78, 5.555, 20.806], [8.972, 0.89, 16.898], [6.072, 5.514, 20.259], [6.186, 1.687, 24.435], [4.418, 2.99, 19.128], [2.689, 6.935, 24.424], [9.932, 4.26, 18.245], [6.191, 6.938, 24.426], [4.44, 5.642, 24.055], [4.173, 10.463, 16.345], [4.438, 4.169, 22.666], [9.689, 9.741, 24.487], [9.692, 1.685, 24.435], [6.159, 9.514, 18.973], [9.972, 2.899, 20.732], [7.713, 6.655, 20.377], [2.688, 1.683, 24.437], [1.086, 6.844, 20.383], [6.188, 4.497, 24.481], [4.224, 1.365, 20.284], [5.909, 0.344, 20.442], [9.747, 9.483, 17.048], [2.689, 3.052, 22.961], [0.941, 6.894, 22.471], [4.441, 6.895, 22.471], [2.693, 9.74, 24.482], [9.804, 4.907, 16.411], [9.693, 6.936, 24.428], [9.061, 2.496, 18.064], [2.676, 8.086, 20.756], [0.941, 1.642, 22.479], [2.513, 2.785, 20.792], [3.952, 5.624, 18.52], [9.689, 3.054, 22.96], [2.764, 4.207, 19.299], [4.438, 1.644, 22.479], [6.194, 8.306, 22.952], [1.446, 3.202, 17.912], [4.443, 0.39, 24.062], [4.446, 9.422, 22.668], [7.956, 0.066, 18.571], [9.473, 9.128, 19.05], [0.941, 4.169, 22.669], [0.816, 8.191, 15.932], [4.423, 8.205, 18.899], [8.027, 7.02, 16.185], [3.998, 7.871, 13.532], [6.966, 9.913, 14.082], [4.382, 3.639, 13.95], [8.059, 3.548, 14.757], [4.039, 4.844, 10.417], [6.077, 4.26, 17.985], [10.788, 1.572, 16.142], [1.076, 3.875, 10.073], [4.225, 0.249, 18.53], [4.388, 10.11, 14.412], [1.282, 4.544, 15.285], [3.465, 11.071, 12.3], [4.393, 7.054, 16.648], [10.031, 10.446, 20.383], [7.606, 2.344, 20.064]]}, "run_times": ["melt and quench of 2 cells with the learned potential PET-MAD, 64 runs (162 atoms): 2,665 to 5,609 s each on 4 vCPUs (AMD EPYC, Intel Xeon).", "r²SCAN relaxation, 119 runs (162 atoms): 107 to 829 s each on 16 vCPUs (AMD EPYC, Intel Xeon).", "HSE06 single point, 4 runs (162 atoms): 426 to 900 s each on 16 vCPUs (AMD EPYC, Intel Xeon)."]}